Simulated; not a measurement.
{"formula": "Na2NiInF7", "space_group": "Pnma", "property": "electric field gradients and quadrupole couplings", "method": {"name": "r²SCAN+U (U = 2.4 eV on Ni)", "program": "our DFT code", "known_error": "In our tests on 74 crystals, none a known magnet or with a U, 83 quadrupole couplings lay typically 10% from the measured ones, but small ones can be far off, and in four salts with nearly degenerate d orbitals Fe's Mössbauer splittings were mostly 1.6 to 3 times too large."}, "notes": ["The gradients are for atoms at rest. Vzz is the tensor's principal value of largest size. A coupling is the size of eQVzz/h, for the isotope's tabulated quadrupole moment Q (Stone, IAEA, INDC(NDS)-0833, 2021). A site's number counts its element's sites in the structure's order.", "Spin–orbit coupling is left out, which can move the gradients at and beside In. In our tests it moved some heavy elements' by next to nothing, and Bi's in Bi₂Se₃ by over half.", "The gradient at Ni is less sure than the known error says. In our repeats of gradients over 0.3 × 10²¹ V/m² that passed our other checks, our DFT code's and VASP's sizes differed by over a quarter at 17 of 48 sites of Ni and 12 of 44 of Ir, against 4% of all others.", "The gradients are those of the magnetic state, whose order, uneven filling of the orbitals or slight distortion can give a site a gradient or an asymmetry that the structure's symmetry forbids. Where it makes a site's atoms differ, the largest is given. An NQR line leaves out the hyperfine field of that order, which would split it.", "The remaining notes are on the crystal's structure and ground state.", "In our tests on five chlorides and bromides, the gap in r²SCAN with a U was up to 1.5 eV too narrow. We have tested no fluoride, whose gap may be several eV too narrow.", "r²SCAN+U can choose the wrong magnetic order, or give one to a crystal that really has none."], "caution": "Some of these results are doubtful; see the notes after them.", "structure": {"cell": {"a": 10.249, "b": 7.311, "c": 7.458}, "sites": [["Na", "4a", 0, 0, 0], ["Na", "4c", 0.232, 0.25, 0.2542], ["Ni", "4b", 0, 0, 0.5], ["In", "4c", 0.2279, 0.25, 0.7271], ["F", "4c", 0.0742, 0.25, 0.4894], ["F", "4c", 0.1387, 0.25, 0.9781], ["F", "4c", 0.3472, 0.25, 0.5055], ["F", "8d", 0.1325, 0.5528, 0.3119], ["F", "8d", 0.128, 0.509, 0.7022]], "relaxed_in": "r²SCAN+U (U = 2.4 eV on Ni)", "starting_structure": "a calculated one from the Materials Project"}, "values": {"sites": {"Na1": {"Vzz_1e21_V_per_m2": 1.04, "asymmetry": 0.58, "isotope": "23Na", "quadrupole_coupling_size_MHz": 2.61, "highest_NQR_line_MHz": 1.38}, "Na2": {"Vzz_1e21_V_per_m2": -0.73, "asymmetry": 0.83, "isotope": "23Na", "quadrupole_coupling_size_MHz": 1.84, "highest_NQR_line_MHz": 1.02}, "Ni": {"Vzz_1e21_V_per_m2": -0.69, "asymmetry": 0.84, "isotope": "61Ni", "quadrupole_coupling_size_MHz": 2.7, "highest_NQR_line_MHz": 1.5}, "In": {"Vzz_1e21_V_per_m2": 7.08, "asymmetry": 0.96, "Vzz_axis": "at 86° to its shortest bond (to F)", "isotope": "115In", "quadrupole_coupling_size_MHz": 132, "highest_NQR_line_MHz": 20.3}, "F1": {"Vzz_1e21_V_per_m2": -5.51, "asymmetry": 0.69}, "F2": {"Vzz_1e21_V_per_m2": 7.76, "asymmetry": 0.03}, "F3": {"Vzz_1e21_V_per_m2": 8.07, "asymmetry": 0.15}, "F4": {"Vzz_1e21_V_per_m2": 8.7, "asymmetry": 0.49}, "F5": {"Vzz_1e21_V_per_m2": 6.42, "asymmetry": 0.71}}}, "ground_state": {"method": "r²SCAN+U", "program": "our DFT code", "energy_above_hull_meV_per_atom": 0, "magnetic_order": "antiferromagnetic"}, "notes_on_the_results": {"notes": ["By Löwdin's projections, In's p orbital along the axis of Vzz holds 0.33 electrons, and the two across it 0.34 each on average. These counts move charge from anions to cations, so they compare only between sites with like neighbours, and to about 0.03 electron. In our tests an imbalance of under 0.2 electron followed the gradient poorly.", "Where the asymmetry is near 1, Vzz's sign and axis say little."]}, "run_times": {"this_property": ["Our DFT code, r²SCAN+U single point with electric field gradients (44 atoms, 72 k-points, spin-polarised): 96 s on 16 vCPUs (AMD EPYC).", "Our DFT code, r²SCAN+U single point (44 atoms, 72 k-points, spin-polarised): 2.3 min on 16 vCPUs (AMD EPYC).", "Together these used 63 vCPU-minutes."]}}